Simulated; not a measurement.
{"formula": "Pd9Au2In", "space_group": "P4/mmm", "property": "Mössbauer parameters", "of": {"nucleus": "197Au"}, "method": {"name": "r²SCAN", "program": "dft", "known_error": "Those of linear gold(I) were 11 to 38% too small, and those of square-planar gold(III) up to 1.9 mm/s off, most of all where the measured one is near zero."}, "notes": ["Spin–orbit coupling is left out, which can move the gradients at and beside Au and In. In our tests it moved some heavy elements' by next to nothing, and Bi's in Bi₂Se₃ by over half."], "values": {"sites": {"Au": {"isomer_shift_mm_per_s": null, "quadrupole_splitting_mm_per_s": 0.0, "Vzz_1e21_V_per_m2": 0.008, "asymmetry": 0, "Vzz_axis": "along c"}}}, "structure": {"cell": {"a": 3.983, "c": 11.847}, "sites": [["Pd", "1a", 0, 0, 0], ["Pd", "2e", 0, 0.5, 0.5], ["Pd", "2g", 0, 0, 0.3338], ["Pd", "4i", 0, 0.5, 0.1668], ["Au", "2h", 0.5, 0.5, 0.334], ["In", "1c", 0.5, 0.5, 0]], "relaxed_in": "r²SCAN", "starting_structure": "a calculated one from the Alexandria database"}, "ground_state": {"method": "r²SCAN", "program": "dft", "energy_above_hull_meV_per_atom": 10, "magnetic_order": "none"}, "notes_on_the_results": {"notes": ["The parameters are for atoms at rest. Velocities are for the γ ray of 77.3 keV. The splitting has the sign of eQVzz, for the ground level's tabulated quadrupole moment Q of +547 mb (Stone, IAEA, INDC(NDS)-0833, 2021).", "At Au the isomer shift comes out as +1.05 mm/s.", "By Löwdin's projections in the DFT code, Au's d orbitals hold 9.71 electrons, and dxy + dx²−y² − (dxz + dyz)/2 − dz² is 0.00, with z along the axis of Vzz. These counts move charge from anions to cations, so they compare only between sites with like neighbours, and to about 0.03 electron. A positive imbalance makes Vzz more positive, but uneven p orbitals, which aren't counted, often outweigh it.", "The isomer shift is against a source in Pt, from the density at the nucleus by a straight line that is fitted to the measured shifts of 12 sites. It misses those by nearly a fifth of their range, so the shift isn't given as a value."]}, "run_times": {"this_property": ["r²SCAN single point with electric field gradients (12 atoms, 1,014 k-points): 83 s on 4 vCPUs (Intel Xeon).", "r²SCAN single point with electric field gradients on a coarser k-mesh as a check (12 atoms, 486 k-points): 27 s on 4 vCPUs (Intel Xeon).", "r²SCAN single point (12 atoms, 486 k-points): 42 s on 4 vCPUs (AMD EPYC).", "Together these used 10 vCPU-minutes."]}}